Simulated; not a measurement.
{"step": "SiClCH3* → CH3* + SiCl*", "face": "Ti₅Si₃(0001)", "about": "Part of a network of reactions for the thermal atomic layer deposition of Ti5Si3 on itself. The slab was cut from the crystal at rev-vdW-DF2's lattice (a = 7.444, c = 5.105 Å), and is 7.7 Å thick, with its lowest 53% of atoms held and Si and Ti outermost. In rev-vdW-DF2 it had the lowest surface energy of 13 endings of 3 low-index faces that aren't polar, each in its smallest cell, at chemical potentials midway between those of the film's equilibria with its two neighbouring solids. It's a magnet in rev-vdW-DF2, with up to 0.3 μB on an atom, and the learned potentials that proposed its structures take no spin. In rev-vdW-DF2's tests of this slab with Cl, CO and an adatom, a finer k-mesh than the energies' moved an energy of adsorption by up to 0.005 eV (0.2%), and more held layers by 0.08 eV (3.8%), where the percentages are of those energies' mean size. The moments lie in the slab's held underside, and the calculated crystal has none. They vary by a few μB a cell with the method and the k-mesh, at little cost in energy. r²SCAN+rVV10 would make the clean slab a stronger magnet, and 10 meV an atom lower than without spin, but that state isn't used.", "method": "Plane-wave PAW DFT in our DFT code. rev-vdW-DF2 made the structures and vibrations, from starts that learned potentials proposed, and r²SCAN+rVV10, optB88-vdW and RPBE are single points on those structures. optB88-vdW is close kin to rev-vdW-DF2, so their agreement shows little, and RPBE has no dispersion, so it binds large fragments too weakly. A star marks what is adsorbed. Each fragment is alone in its cell on a clean face, where a film that grows is crowded and rough. Energies are electronic, with no zero-point energy unless they say so. The slab is Ti54Si36, with its lowest 48 atoms held, in a cell of 1.44 nm² by 25 Å, with a dipole correction. Its k-mesh is 2×2 shifted for structures and 3×3 shifted for energies, which are extrapolated from a Gaussian smearing of 0.2 eV. Each energy had a search for lower electronic states. rev-vdW-DF2's also tested for a magnet, and the other methods have spin only where it found one. Wavenumbers are with the slab held still, so by the reduced mass the stretch of a bond to one of its atoms is too low, by up to about half where that atom is much the lighter. Reactants and products are each at their lowest found, and apart, from runs that aren't among those timed here. Atoms count as bonded within 1.22 times the sum of their covalent radii plus 0.1 Å, and hollows of different stacking aren't told apart.", "search": "The learned potential PET-MAD began 18 scans and 40 guesses with the bonds half made, and refined the lowest, which it also tried at 24 other places. Another learned potential climbed from 32 copies of the lowest tops. DFT tried 3 of the lowest paths, and a lower one may exist. Moves between sites and conformers are taken to be faster than the step. One calculator jumped between all these structures, which is the likely cause of any warning on its trajectory's energy.", "known_errors": ["Against 15 barriers of small molecules on Ru, Rh, Ir and NiAl, derived from measurements (three are those of functionals that match molecular beams, one of them RPBE), the mean absolute error was 0.41 eV (46% of the mean size) in rev-vdW-DF2, 0.50 (55%) in r²SCAN+rVV10, 0.35 (39%) in optB88-vdW and 0.16 (18%) in RPBE. On average rev-vdW-DF2 put the 7 from the gas 0.56 eV (77%) too low, the 5 splittings on the surface 0.29 eV (31%) too low and the 3 recombinations 0.28 eV (22%) too high. In rev-vdW-DF2, 29 differences between them of over 0.2 eV (0.87 on average) were 58% off, and 86% had the right sign. So rev-vdW-DF2 missed our pass mark (0.2 eV and 25%, with differences under 50% off and 85% right in sign). RPBE met it. Trends between faces are barely tested. No measured case had a halogen, a precursor or a large ligand, or was on Mo or a silicide.", "A random 162 steps were searched again on PET-MAD alone, about three times as hard and from another seed. In rev-vdW-DF2 its top was over 0.1 eV lower (about 14% of a typical barrier) in 24, and that much higher in 11. Only 10 of the lower ones were converged saddles that lead to the products, and those were at most 0.5 eV lower.", "As a test of the program alone, VASP made r²SCAN+rVV10 single points on the same structures for 1099 steps of smaller fragments without spin. Its barriers differed from our DFT code's by a mean 0.004 eV (0.6% of their mean size), and by at most 0.03."], "outcome": "The top is a saddle that was converged on DFT's forces, with a negative curvature along its mode. DFT relaxations from its two sides gave the structures before and after it. Those could stop at 0.05 eV/Å, so either may be a shelf and no true minimum.", "top_above_the_reactants_eV": {"rev-vdW-DF2": 1.34, "r²SCAN+rVV10": 1.46, "optB88-vdW": 1.32, "RPBE": 1.36, "range": "0.14 eV, 10% of their mean size (0.14 eV without RPBE)"}, "reaction_energy_eV": {"rev-vdW-DF2": -0.21, "r²SCAN+rVV10": -0.16, "optB88-vdW": -0.15, "RPBE": 0.03, "range": "0.24 eV, 175% of their mean size (0.06 eV without RPBE)", "signs": "too near zero to tell"}, "rates": {"about": "By transition-state theory, at kT/h over the highest in free energy of the top and the two sides, with no tunnelling, diffusion or count of equivalent paths. Where two fragments meet, a constant is per site, and is to be multiplied by both coverages. The adsorbate's atoms vibrate harmonically on a rigid slab, with imaginary modes and those under 50 cm⁻¹ raised to that, which understates the entropy of what is loosely bound.", "°C": [200, 300, 400], "forward": {"rev-vdW-DF2_zero_point_change_to_the_top_eV": -0.08, "rev-vdW-DF2_prefactor_over_the_top_at_300_°C_per_s": "3.3e+13", "log10_rate_constant_per_s": {"rev-vdW-DF2": [0.0, 2.4, 4.2], "r²SCAN+rVV10": [-1.2, 1.4, 3.3], "optB88-vdW": [0.2, 2.6, 4.3], "RPBE": [-0.2, 2.3, 4.0], "range": [1.4, 1.2, 1.0], "range_without_RPBE": [1.4, 1.2, 1.0]}}, "backward": {"rev-vdW-DF2_zero_point_change_to_the_top_eV": -0.04, "rev-vdW-DF2_prefactor_over_the_top_at_300_°C_per_s": "3.2e+13", "log10_rate_constant_per_s": {"rev-vdW-DF2": [-2.7, 0.3, 2.3], "r²SCAN+rVV10": [-3.4, -0.3, 1.8], "optB88-vdW": [-1.8, 1.0, 2.9], "RPBE": [-0.2, 2.2, 4.0], "range": [3.2, 2.5, 2.2], "range_without_RPBE": [1.6, 1.3, 1.1]}}}, "in_rev-vdW-DF2": {"apart": {"SiClCH3*": "C to 1 Ti; H to 1 Ti; Si to 3 Ti; Cl to 1 Ti", "CH3*": "C to 3 Ti", "SiCl*": "Si to 1 Si and 3 Ti; Cl to 1 Ti"}, "along_the_path": {"before": {"eV_against_the_top_on_the_structures_mesh": -1.34, "parting_C1–Si5_Å": 1.92, "bonded": "C to 1 Ti; H to 1 Ti; Si to 3 Ti; Cl to 1 Ti"}, "top": {"eV_against_the_top_on_the_structures_mesh": 0.0, "parting_C1–Si5_Å": 3.62, "bonded": "C to 1 Ti; Si to 1 Si and 3 Ti; Cl to 1 Ti"}, "after": {"eV_against_the_top_on_the_structures_mesh": -0.13, "parting_C1–Si5_Å": 3.88, "bonded": "C to 1 Si and 1 Ti; H to 1 Ti; Si to 1 Si and 3 Ti; Cl to 1 Ti"}}, "at_the_top": {"bonds_to_the_slab_Å": {"C1–Ti(s)": [2.13], "Si5–Ti(s)": [2.38, 2.63, 3.13], "Si5–Si(s)": [2.69], "Cl6–Ti(s)": [2.58]}, "own_bonds_Å": {"C1–H2": 1.12, "C1–H3": 1.1, "C1–H4": 1.1, "Si5–Cl6": 2.15}, "bader_charge_e": -1.13, "bader_charges_e": {"C1": -0.46, "H2": -0.01, "H3": 0.02, "H4": 0.01, "Si5": 0.03, "Cl6": -0.72}, "work_function_eV": {"clean": 4.54, "with_it": 4.55}, "d_band_centre_of_the_bonded_atoms_when_clean_eV": 0.95, "moment_of_the_cell_μB": {"clean": 2.07, "with_it": 2.74}, "largest_move_of_a_slab_atom_Å": 0.3, "wavenumbers_cm-1": "11i 82 104 113 119 148 179 233 282 428 465 533 1086 1323 1369 2787 2954 3032", "structure_Å": "C1 0.00 0.00 2.02; H2 0.73 0.81 2.29; H3 0.37 -0.92 2.50; H4 -1.00 0.24 2.42; Si5 -0.25 3.60 1.70; Cl6 1.74 3.79 2.48; Ti(s) -0.04 0.92 0.10; Ti(s) -1.66 3.68 -0.21; Ti(s) 1.67 3.71 -0.10; Si(s) -0.05 5.66 -0.02"}}, "doubts": ["Some of these results are doubtful; see the notes after them."], "notes_on_the_results": {"doubts": ["SiClCH3* has no spin in r²SCAN+rVV10, which would make the slab a stronger magnet. Its energy includes rev-vdW-DF2's change with spin less the clean slab's, of -0.01 eV.", "SiClCH3* had the program's warning on its electronic state: unconfirmed state.", "CH3* has no spin in r²SCAN+rVV10, which would make the slab a stronger magnet. Its energy includes rev-vdW-DF2's change with spin less the clean slab's, of -0.03 eV.", "CH3* had the program's warning on its electronic state: unconfirmed state.", "SiCl* has no spin in r²SCAN+rVV10, which would make the slab a stronger magnet. Its energy includes rev-vdW-DF2's change with spin less the clean slab's, of -0.01 eV.", "SiCl* had the program's warning on its electronic state: unconfirmed state.", "The top has no spin in r²SCAN+rVV10, which would make the slab a stronger magnet. Its energy includes rev-vdW-DF2's change with spin less the clean slab's, of -0.02 eV.", "The top had the program's warning on its electronic state: unconfirmed state."]}, "run_times": ["a search for a fragment's poses with the learned potential PET-MAD (96 atoms): 1,047 s on 16 vCPUs (Intel Xeon).", "a search for a step's saddles with the learned potential PET-MAD (96 atoms): 2,060 s on 16 vCPUs (Intel Xeon).", "rev-vdW-DF2 search for a saddle and its ends in our DFT code, with the learned potential PET-MAD choosing the steps, 2 runs (96 atoms): 4,620 to 10,308 s each on 16 vCPUs (AMD EPYC, Intel Xeon).", "rev-vdW-DF2 relaxation of a slab in our DFT code (90 atoms): 360 s on 16 vCPUs (AMD EPYC).", "rev-vdW-DF2 single point on a slab in our DFT code, with a search for lower electronic states, 5 runs (90 to 96 atoms): 38 to 9,352 s each on 16 vCPUs (AMD EPYC, Intel Xeon).", "r²SCAN+rVV10 single point on a slab in our DFT code, with a search for lower electronic states, 2 runs (90 to 96 atoms): 162 to 334 s each on 16 vCPUs (AMD EPYC, Intel Xeon).", "optB88-vdW single point on a slab in our DFT code, with a search for lower electronic states, 2 runs (90 to 96 atoms): 889 to 1,428 s each on 16 vCPUs (AMD EPYC).", "RPBE single point on a slab in our DFT code, with a search for lower electronic states, 2 runs (90 to 96 atoms): 844 to 1,175 s each on 16 vCPUs (AMD EPYC).", "searches for saddles and their ends with a learned potential, and not DFT (96 atoms): 40 s on one shared H100.", "rev-vdW-DF2 force constants of an adsorbate by finite differences in our DFT code (96 atoms): 1,444 s on 16 vCPUs (Intel Xeon)."]}